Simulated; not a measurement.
{"formula": "Sc6CuSe2", "space_group": "P-62m", "property": "electric field gradients and quadrupole couplings", "method": {"name": "r²SCAN", "program": "dft", "known_error": "In our tests on 74 crystals, none a known magnet or with a U, 83 quadrupole couplings lay typically 10% from the measured ones, but small ones can be far off, and in four salts with nearly degenerate d orbitals Fe's Mössbauer splittings were mostly 1.6 to 3 times too large."}, "notes": ["The gradients are for atoms at rest. Vzz is the tensor's principal value of largest size. A coupling is the size of eQVzz/h, for the isotope's tabulated quadrupole moment Q (Stone, IAEA, INDC(NDS)-0833, 2021). A site's number counts its element's sites in the structure's order.", "The gradients are those of the magnetic state, whose order, uneven filling of the orbitals or slight distortion can give a site a gradient or an asymmetry that the structure's symmetry forbids. Where it makes a site's atoms differ, the largest is given. An NQR line leaves out the hyperfine field of that order, which would split it."], "caution": "Some of these results are doubtful; see the notes after them.", "structure": {"cell": {"a": 7.483, "c": 3.686}, "sites": [["Sc", "3f", 0.4006, 0, 0], ["Sc", "3g", 0.7472, 0, 0.5], ["Cu", "1a", 0, 0, 0], ["Se", "2d", "1/3", "2/3", 0.5]], "relaxed_in": "r²SCAN", "starting_structure": "a calculated one from the Open Quantum Materials Database"}, "values": {"sites": {"Sc1": {"Vzz_1e21_V_per_m2": -3.78, "asymmetry": 0.18, "isotope": "45Sc", "quadrupole_coupling_size_MHz": 20.1, "highest_NQR_line_MHz": 4.29}, "Sc2": {"Vzz_1e21_V_per_m2": -2.65, "asymmetry": 0.31, "isotope": "45Sc", "quadrupole_coupling_size_MHz": 14.1, "highest_NQR_line_MHz": 2.99}, "Cu": {"Vzz_1e21_V_per_m2": 6.39, "asymmetry": 0.0, "Vzz_axis": "along c", "isotope": "63Cu", "quadrupole_coupling_size_MHz": 34.0, "highest_NQR_line_MHz": 17.0}, "Se": {"Vzz_1e21_V_per_m2": -5.2, "asymmetry": 0.0}}}, "ground_state": {"method": "r²SCAN", "program": "dft", "energy_above_hull_meV_per_atom": 82, "magnetic_order": "ferromagnetic", "kind_of_order_is_decided_in_this_method": false}, "notes_on_the_results": {"notes": ["By Löwdin's projections, Cu's d orbitals hold 9.63 electrons, and dxy + dx²−y² − (dxz + dyz)/2 − dz² is +0.04, with z along the axis of Vzz. These counts move charge from anions to cations, so they compare only between sites with like neighbours, and to about 0.03 electron. A positive imbalance makes Vzz more positive, but uneven p orbitals, which aren't counted, often outweigh it.", "At Sc1, Sc2 and Se, a coarser mesh of k-points may change the gradient by up to a quarter, or by 0.04 × 10²¹ V/m² where it is small.", "The remaining notes are on the crystal's structure and ground state.", "The magnetic order is undecided, since the lowest states are too close to rank with confidence. DFT often gives a metal weak moments that the real one lacks, so this one's may not be real."]}, "run_times": {"this_property": ["r²SCAN single point with electric field gradients, 2 runs (9 atoms, spin-polarised): 57 s (1,377 k-points) and 1.7 min (2,662 k-points) on 16 vCPUs (AMD EPYC).", "r²SCAN single point (9 atoms, 686 k-points, spin-polarised): 2.2 min on 4 vCPUs (AMD EPYC).", "Together these used 51 vCPU-minutes."]}}